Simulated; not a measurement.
{"fragment": "CH2CCH", "formula": "C3H3", "face": "W(110)", "about": "Part of a network of reactions for the thermal atomic layer deposition of W on itself. The slab was cut from the crystal at rev-vdW-DF2's lattice (a = 3.172 Å), and is 6.7 Å thick, with its lowest 50% of atoms held. In rev-vdW-DF2's tests of this slab with Cl, CO and an adatom, a finer k-mesh than the energies' moved an energy of adsorption by up to 0.04 eV (2.1%), a wider cell (where the site was the same) by 0.010 eV (0.5%), and more held layers by 0.02 eV (0.8%), where the percentages are of those energies' mean size.", "method": "Plane-wave PAW DFT. rev-vdW-DF2 made the structures and vibrations, from starts that learned potentials proposed, and r²SCAN+rVV10, optB88-vdW and RPBE are single points on those structures. optB88-vdW is close kin to rev-vdW-DF2, so their agreement shows little, and RPBE has no dispersion, so it binds large fragments too weakly. A star marks what is adsorbed. Each fragment is alone in its cell on a clean face, where a film that grows is crowded and rough. Energies are electronic, with no zero-point energy unless they say so. The slab is W64, with its lowest 32 atoms held, in a cell of 1.14 nm² by 22.5 Å, with a dipole correction. Its k-mesh is 3×3 for structures and 3×3 for energies, which are extrapolated from a Gaussian smearing of 0.2 eV. Each energy had a search for lower electronic states. rev-vdW-DF2's also tested for a magnet, and the other methods have spin only where it found one. Free molecules and solids were relaxed in rev-vdW-DF2 too, in cells and meshes of their own, and each method has one cutoff for them and the slab. Atoms count as bonded within 1.22 times the sum of their covalent radii plus 0.1 Å, and hollows of different stacking aren't told apart. Wavenumbers are with the slab held still, so by the reduced mass the stretch of a bond to one of its atoms is too low, by up to about half where that atom is much the lighter.", "search": "The learned potential PET-MAD relaxed 112 starts, which were made by docking it at random sites. It then tried 64 changes to the lowest. Another learned potential relaxed 144 more starts. DFT relaxed 2 of the proposed structures.", "known_errors": ["Against 9 binding energies of H, O and small molecules on Ru, Rh and Ir, derived from measurements, the mean absolute error was 0.33 eV (29% of the mean size) in rev-vdW-DF2, 0.49 (43%) in r²SCAN+rVV10, 0.33 (29%) in optB88-vdW and 0.29 (25%) in RPBE. In rev-vdW-DF2, all of them were too strong. RPBE's error is mostly that of NH₃ and two alkanes, which it binds too weakly or not at all. In rev-vdW-DF2, 7 differences between them of over 0.2 eV (0.61 on average) were 25% off, and 100% had the right sign. So rev-vdW-DF2 missed our pass mark (0.2 eV and 25%, with differences under 50% off and 85% right in sign). Trends between faces are barely tested. No measured case had a halogen, a precursor or a large ligand, or was on Mo or a compound.", "A random 75 early fragments were searched again, about three times as hard and from another seed. In rev-vdW-DF2 that found a state over 0.1 eV lower (3% of a mean formation energy) in 6 of them, by at most 0.8 eV. The larger ones among them had had about 50 to 65 starts on PET-MAD, where later ones have 112."], "first_starts_that_became_something_else_on_PET-MAD": {"CH2CHC*": 1, "CH2CC* + H*": 1}, "formation_energy_eV": {"reaction": "3 CH4(g) → CH2CCH* + 4.5 H2(g)", "rev-vdW-DF2": 1.24, "r²SCAN+rVV10": 1.33, "optB88-vdW": 1.37, "RPBE": 2.26, "range": "1.02 eV, 66% of their mean size (0.13 eV without RPBE)", "signs": "agree"}, "in_rev-vdW-DF2": {"bonded": "C to 3 W (×2); C to 1 W", "bonds_to_the_slab_Å": {"C1–W(s)": [2.16, 2.33, 2.33], "C3–W(s)": [2.13, 2.29, 2.29], "C4–W(s)": [2.26]}, "own_bonds_Å": {"C1–H2": 1.1, "C1–C3": 1.43, "C3–C4": 1.45, "C4–H5": 1.09, "C4–H6": 1.09}, "bader_charge_e": -1.36, "bader_charges_e": {"C1": -0.64, "H2": 0.07, "C3": -0.65, "C4": -0.2, "H5": 0.03, "H6": 0.03}, "work_function_eV": {"clean": 5.02, "with_it": 4.73}, "d_band_centre_of_the_bonded_atoms_when_clean_eV": 0.0, "largest_move_of_a_slab_atom_Å": 0.11, "wavenumbers_cm-1": "174 249 278 326 385 448 561 633 787 827 881 990 1044 1326 1392 2947 2994 3068", "poses_and_their_eV_above_it_on_the_structures_mesh": [["C to 3 W (×2); C to 1 W", 0.0], ["C to 3 W (×2); C to 1 W", 0.43]], "structure_Å": "C1 0.00 0.00 1.56; H2 -0.38 0.27 2.56; C3 1.17 -0.83 1.51; C4 2.15 -1.52 2.31; H5 2.88 -0.91 2.86; H6 1.82 -2.41 2.86; W(s) -1.26 0.89 0.05; W(s) -0.34 -1.74 0.04; W(s) 1.52 0.90 0.04; W(s) 2.47 -1.75 0.09"}, "run_times": ["a search for a fragment's poses with the learned potential PET-MAD (70 atoms): 231 s on 16 vCPUs (AMD EPYC).", "relaxations with a learned potential, and not DFT (70 atoms): 17 s on one shared H100.", "rev-vdW-DF2 relaxation of a slab, 3 runs (64 to 70 atoms): 78 to 108 s each on 16 vCPUs (AMD EPYC, Intel Xeon).", "rev-vdW-DF2 single point on a slab, with a search for lower electronic states, 3 runs (64 to 70 atoms): 35 to 576 s each on 16 vCPUs (AMD EPYC, Intel Xeon).", "r²SCAN+rVV10 single point on a slab, with a search for lower electronic states, 2 runs (64 to 70 atoms): 196 to 500 s each on 16 vCPUs (Intel Xeon).", "optB88-vdW single point on a slab, with a search for lower electronic states, 2 runs (64 to 70 atoms): 75 to 197 s each on 16 vCPUs (AMD EPYC, Intel Xeon).", "RPBE single point on a slab, with a search for lower electronic states, 2 runs (64 to 70 atoms): 36 to 95 s each on 16 vCPUs (AMD EPYC, Intel Xeon).", "rev-vdW-DF2 force constants of an adsorbate by finite differences in the DFT code (70 atoms): 1,894 s on 16 vCPUs (Intel Xeon)."]}